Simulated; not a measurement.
{"title": "Zr dissolved in MoSi₂", "series": ["Guests in MoSi₂, on the Mo site", "Guests in MoSi₂, on the Si site", "Zr in silicides, on a metal's site", "Zr in silicides, on a non-metal's site"], "method": "Plane-wave PAW DFT in our DFT code, in a neutral periodic cell of the ideal crystal, of fixed size, at 0 K, with no zero-point energy or spin–orbit coupling. The learned potential PET-OMat-S 1.0 proposed starting structures, and gives none of the values. r²SCAN relaxed them with quicker settings: a 2×2×2 k-mesh, a smearing of 0.2 eV, coarser grids, larger cores for a host's late metals, and plane waves that fade out around 390 eV. r²SCAN's energies are single points at those structures, on a 5×5×5 mesh (interpolated from a coarser one) with that cutoff at 450 eV and a search for lower electronic and magnetic states, and are extrapolated from a smearing of 0.1 eV to none. PBEsol, RPBE and optB86b-vdW gave single points on the coarse mesh, with spin only where r²SCAN has moments and with those structures stretched to each one's own lattice, and take r²SCAN's correction for the mesh.", "definitions": "A solution energy is that of putting one guest atom in the crystal, and is positive where that costs energy. The guest comes from hexagonal close-packed Zr. A removed host atom goes to a reservoir at either of two limits. Each is where the host meets that pure element (body-centred cubic Mo; diamond-cubic Si) or, if that comes first, where the other element's vacancies cost nothing. Each method has its own limits, which are named as in r²SCAN. These are outer bounds, which ignore antisites, the host's other compounds and any that the guest would form. A relaxation volume is by how much the defect would swell the crystal at a fixed shape (which the bulk modulus also assumes), from the cell's pressure. The strain energy is roughly what that swelling would take off the solution energy, and hasn't been taken off. A route's highest saddle includes the making of any vacancy, and so is its activation energy in equilibrium, along its easiest direction. Routes and sites that aren't listed aren't compared, and may be lower.", "known_errors": "These solution energies haven't been checked against measurements. In compounds, activation energies were on average 51% off the measured ones, and 9 of 10 were too high. That misses our mark for the values. In tests, a final mesh 1.6 times as dense moved 9 solution energies by 0.03 eV on average (0.9% of their size, and 0.06 eV at most). Cells of twice the size moved 15 solution energies by 0.05 eV on average (1.4% of their size, and 0.19 eV at most). VASP in our DFT code's place moved 9 solution energies by 0.01 eV on average (0.3% of their size, and 0.03 eV at most).", "doubts": ["Some of these results are doubtful; see the notes after them."], "host": {"name": "MoSi₂", "structure": "tetragonal MoSi₂ type", "space_group": "I4/mmm (139)", "r²SCAN lattice constants, Å": [3.202, 3.202, 7.819], "r²SCAN bulk modulus, GPa": 219, "supercell": "192 sites, at least 15.01 Å from their images", "formation energy, eV per atom": {"r²SCAN": -0.47, "PBEsol": -0.6, "RPBE": -0.46, "optB86b-vdW": -0.46}, "r²SCAN mean Bader charges, e": {"Mo": 0.15, "Si": -0.08}, "r²SCAN chemical potentials, in eV from the pure elements'": {"Mo-rich": {"Mo": 0.0, "Si": -0.71}, "Si-rich": {"Mo": -1.41, "Si": 0.0}}}, "sites": {"on the Mo site": {"solution energy, eV": {"against pure Mo": {"r²SCAN": 1.33, "PBEsol": 1.05, "RPBE": 1.06, "optB86b-vdW": 0.95}, "Mo-rich": {"r²SCAN": 1.33, "PBEsol": 1.05, "RPBE": 1.06, "optB86b-vdW": 0.95}, "Si-rich": {"r²SCAN": -0.08, "PBEsol": -0.75, "RPBE": -0.33, "optB86b-vdW": -0.42}}, "agreement": "r²SCAN, PBEsol, RPBE and optB86b-vdW put its value against pure Mo from 0.95 to 1.33 eV, a spread of 29% of r²SCAN's value.", "in r²SCAN": {"guest's nearest atoms' distances, Å": {"Si": [2.64, 2.64, 2.65, 2.65, 2.65, 2.65, 2.65, 2.65, 2.65, 2.65], "Mo": [3.23, 3.23, 3.23, 3.23]}, "guest's Bader charge, e": 1.17, "guest's Bader volume, Å³": 12.1, "guest's moment, μB": 0.0, "relaxation volume, Å³": 8.2, "those distances in the perfect crystal, Å": {"Si": [2.6, 2.6, 2.6, 2.6, 2.6, 2.6, 2.6, 2.6, 2.62, 2.62], "Mo": [3.2, 3.2, 3.2, 3.2]}, "guest's distance from the site, Å": 0.0, "largest move of a host atom, Å": 0.05, "strain energy of the fixed cell, eV": 0.02, "atoms around the guest (x y z from it, Å)": "Si 0.00 0.00 2.64; Si 0.00 0.00 -2.64; Si -1.63 1.63 1.31; Si 1.63 -1.63 1.31; Si -1.63 1.63 -1.31; Si 1.63 1.63 1.31; Si -1.63 -1.63 1.31; Si 1.63 -1.63 -1.31; Si -1.63 -1.63 -1.31; Si 1.63 1.63 -1.31; Mo -3.23 0.00 0.00; Mo 3.23 0.00 0.00; Mo 0.00 3.23 0.00; Mo 0.00 -3.23 0.00"}}, "on the Si site": {"solution energy, eV": {"against pure Si": {"r²SCAN": 2.01, "PBEsol": 2.2, "RPBE": 1.92, "optB86b-vdW": 1.82}, "Mo-rich": {"r²SCAN": 1.3, "PBEsol": 1.3, "RPBE": 1.23, "optB86b-vdW": 1.13}, "Si-rich": {"r²SCAN": 2.01, "PBEsol": 2.2, "RPBE": 1.92, "optB86b-vdW": 1.82}}, "agreement": "r²SCAN, PBEsol, RPBE and optB86b-vdW put its value against pure Si from 1.82 to 2.20 eV, a spread of 19% of r²SCAN's value.", "in r²SCAN": {"guest's nearest atoms' distances, Å": {"Mo": [2.68, 2.72, 2.72, 2.72, 2.72], "Si": [2.69, 2.71, 2.71, 2.71, 2.71, 3.17, 3.17, 3.17, 3.17]}, "guest's Bader charge, e": 1.42, "guest's Bader volume, Å³": 11.9, "guest's moment, μB": 0.0, "relaxation volume, Å³": 12.3, "those distances in the perfect crystal, Å": {"Si": [2.58, 2.63, 2.63, 2.63, 2.63, 3.2, 3.2, 3.2, 3.2], "Mo": [2.6, 2.6, 2.6, 2.6, 2.62]}, "guest's distance from the site, Å": 0.06, "largest move of a host atom, Å": 0.12, "strain energy of the fixed cell, eV": 0.04, "atoms around the guest (x y z from it, Å)": "Mo 0.00 0.00 2.68; Si 0.00 0.00 -2.69; Si 1.66 -1.66 1.34; Si -1.67 -1.66 1.34; Si 1.66 1.67 1.34; Si -1.66 1.67 1.34; Mo 1.65 -1.65 -1.41; Mo -1.65 -1.65 -1.41; Mo 1.65 1.65 -1.41; Mo -1.65 1.65 -1.41; Si 0.00 -3.17 -0.06; Si 3.17 0.00 -0.06; Si -3.17 0.00 -0.06; Si 0.00 3.17 -0.06"}}}, "compared": {"Mo-rich": {"lowest of these sites": {"r²SCAN": "Si site", "PBEsol": "Mo site", "RPBE": "Mo site", "optB86b-vdW": "Mo site"}, "each route's highest saddle over the guest on its lowest site, eV": {"by Mo vacancies": {"r²SCAN": 10.04, "PBEsol": 9.73, "RPBE": 9.13, "optB86b-vdW": 9.27}}}, "Si-rich": {"lowest of these sites": {"r²SCAN": "Mo site", "PBEsol": "Mo site", "RPBE": "Mo site", "optB86b-vdW": "Mo site"}, "each route's highest saddle over the guest on its lowest site, eV": {"by Mo vacancies": {"r²SCAN": 8.61, "PBEsol": 7.93, "RPBE": 7.75, "optB86b-vdW": 7.89}}}}, "notes_on_the_results": {"doubts": ["The route by Mo vacancies has doubts, which its own record lists."]}, "run_times": ["r²SCAN relaxation of the perfect supercell, in our DFT code (192 atoms): 129 s on 16 vCPUs (AMD EPYC).", "r²SCAN single points at the full cutoff, on the fine mesh with a search for lower electronic states, and on the coarse mesh, in our DFT code, 3 runs (192 atoms): 680 to 961 s each on 32 vCPUs (AMD EPYC).", "single points in PBEsol, RPBE, optB86b-vdW, in our DFT code, 3 runs (192 atoms): 216 to 414 s each on 8 vCPUs (AMD EPYC, Intel Xeon).", "relaxations of a reference crystal or molecule in each functional, in our DFT code, 8 runs (1 to 8 atoms): 5 to 59 s each on 8 vCPUs (AMD EPYC).", "a search for single sites' forms with the learned potential PET-OMat-S 1.0, which only proposes structures, 2 runs (192 atoms): 53 to 101 s each on 4 vCPUs (AMD EPYC, Intel Xeon).", "r²SCAN relaxations of one site, in our DFT code, 2 runs (192 atoms): 179 to 293 s each on 8 vCPUs (Intel Xeon)."]}